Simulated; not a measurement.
{"formula": "Ca2Pt5InAl2", "space_group": "P4/mbm", "property": "orbital make-up of the electronic states", "method": {"name": "r²SCAN, with Löwdin's projections of the states", "program": "our DFT code", "known_error": "In our tests on 61 crystals, our DFT code and VASP agreed within 0.05 eV on a centre and 1 point on a share nine times in ten, but another choice of orbitals often changes a share by 10 to 60% of itself, and typically moves a centre by 0.1 eV, or by 0.3 for an early metal's d and 0.7 for a metal's p."}, "notes": ["Our DFT code projects the states on free atoms' orbitals, made orthogonal by Löwdin's method, and our own script averages over energy, so counts and shares are approximate.", "A shell's centre is the mean energy of the middle 80% of its filled states, over all its element's atoms, and its marks are the means around their 10% and 90% points. Its count includes its share of the bonds, so a formally empty shell has one too.", "Energies are from the Fermi level, and states are counted down to −12 eV, or −17 for In 5s, In 5p and Al 3p. A shell may have gaps between its marks, so its centre is a mean and needn't be a level. Weight in a distant band can pull a mark far out, and the centre too.", "Densities of states are of both spins, and are converged to about 5%, except beside narrow peaks and in dips. Those at the Fermi level are averaged over about 0.1 eV, so beside a steep edge they take in its tail.", "The rest of the states lies in shells that aren't named, such as most elements' outer s, or in no orbital, as between the atoms. Most metals' empty p shells aren't projected on, so their neighbours' counts and shares take in part of that weight.", "The empty d shell of Ca is projected on for the shares, and not for the counts.", "The d shell of Ca is wide enough to take in part of the neighbours' states, so its weight at the Fermi level can be too high.", "These states are calculated without spin–orbit coupling, which would split In 5p and Pt 5d."], "structure": {"cell": {"a": 9.894, "c": 3.654}, "sites": [["Ca", "4g", 0.1766, 0.6766, 0], ["Pt", "2c", 0, 0.5, 0.5], ["Pt", "8j", 0.0665, 0.2115, 0.5], ["In", "2a", 0, 0, 0], ["Al", "4g", 0.3783, 0.8783, 0]], "relaxed_in": "r²SCAN", "starting_structure": "a calculated one from the Alexandria database"}, "values": {"filled_shells": {"Pt 5d": {"electrons_per_atom": 9.2, "centre_eV": -3.66, "lower_mark_eV": -5.5, "upper_mark_eV": -2.1}, "In 5s": {"electrons_per_atom": 1.2, "centre_eV": -6.31, "lower_mark_eV": -8.7, "upper_mark_eV": -1.8}, "In 5p": {"electrons_per_atom": 2.4, "centre_eV": -3.51, "lower_mark_eV": -6.8, "upper_mark_eV": -0.7}, "Al 3p": {"electrons_per_atom": 2.3, "centre_eV": -4.29, "lower_mark_eV": -7.3, "upper_mark_eV": -1.0}}, "states_at_the_fermi_level_per_eV_per_atom": 0.34, "mean_states_per_eV_per_atom_in_ranges_from_the_fermi_level": {"−1.5 to 0 eV": 0.31, "−0.3 to 0 eV": 0.29, "0 to 0.3 eV": 0.4, "0 to 1.5 eV": 0.4}, "shares_at_the_fermi_level_percent": {"Pt 5d": 33, "Al 3p": 14, "Ca 3d": 13, "In 5p": 9, "In 5s": 3, "the rest": 28}, "states_at_the_fermi_level_per_eV_per_atom_of_its_element": {"Ca 3d": 0.23, "Pt 5d": 0.22, "In 5s": 0.088, "In 5p": 0.3, "Al 3p": 0.24}}, "ground_state": {"method": "r²SCAN", "program": "our DFT code", "energy_above_hull_meV_per_atom": 95, "magnetic_order": "none"}, "notes_on_the_results": {"notes": ["Within 1.5 eV of the Fermi level the density of states, per eV and atom and averaged over about 0.1 eV, is highest (0.48) at +0.35 eV. Within 1.5 eV of the Fermi level it is lowest (0.22) at −0.70 eV."]}, "run_times": {"this_property": ["Our DFT code, r²SCAN single point with density of states, 2 runs (20 atoms, 160 k-points, 882-point k-mesh for the density of states): 48 to 49 s each on 16 vCPUs (Intel Xeon).", "Of these, the runs added for the analysis of the shells (methods run: r²SCAN) used 13 vCPU-minutes.", "Of these, the runs added for the analysis of the Fermi level (methods run: r²SCAN) used 13 vCPU-minutes.", "A calculation may also rest on runs that weren't added for it."]}}